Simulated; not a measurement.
{"formula": "Tl3Bi3PaSe8", "space_group": "R-3m", "property": "magnetic ground state among collinear orders", "method": {"name": "r²SCAN+rVV10", "program": "dft", "known_error": "On compounds of Ce, Yb and the actinides in our tests, it told rightly whether a magnet has a net moment or is an antiferromagnet in 29 of 41, and gave moments to 30 of 43 that have no magnetic order. Its competing phases and elements may have used any of our builds. Put on one zero, their energies agreed within 0.13 meV per atom in nine of ten, but about one magnetic run in fifty ended in another state."}, "notes": ["The moments are spins alone, and a site's is that within a sphere whose radius is about 0.4 of its atom's shortest bond.", "The values with spin–orbit coupling rest on a further run, with no atom moved and the spins started along c. All the others leave it out.", "Few compounds of Pa have been made, so a missing competing phase is likelier than usual.", "A partly filled 5f shell has several states in r²SCAN, and a calculation can end in one that is up to 0.1 eV per atom above the lowest, with another gap and another ranking of the magnetic orders.", "The moments on protactinium are the spins alone, without the orbital moment, which opposes the spin and is usually as large or larger. The real moments on protactinium, and their order, may be quite different, or they may vanish.", "r²SCAN puts the filled 5f levels of protactinium too high and the empty ones too low, so the real gap may be much wider than r²SCAN's.", "With spin–orbit coupling a gap in r²SCAN+rVV10 is usually too narrow, so it needn't be nearer the real one than the gap without."], "caution": "Some of these results are doubtful; see the notes after them.", "values": {"magnetic_order": "antiferromagnetic", "kind_of_order_is_decided_in_this_method": true, "net_moment_μB_per_formula_unit": 0.0, "site_moments_μB": {"Pa": [0.95, -0.95]}, "with_spin_orbit": {"sizes_of_spin_moments_μB": {"Pa": 0.71}}, "without_it_on_the_same_k_points": {"sizes_of_spin_moments_μB": {"Pa": 0.94}}, "list_of_orders": [{"order": "the ground state's order (spins opposed in 2/3 of the Pa–Pa pairs at 8.43 Å and 2/3 at 9.03 Å)", "energy_meV_per_magnetic_atom": -2.3}, {"order": "spins opposed in 2/3 of the Pa–Pa pairs at 8.43 Å and 1/3 at 9.03 Å", "energy_meV_per_magnetic_atom": -1.7}, {"order": "spins opposed in none of the Pa–Pa pairs at 8.43 Å and all at 9.03 Å", "energy_meV_per_magnetic_atom": -1.0}, {"order": "parallel spins", "energy_meV_per_magnetic_atom": 0}]}, "structure": {"cell": {"a": 8.429, "c": 22.819}, "sites": [["Tl", "9d", 0.5, 0, 0.5], ["Bi", "9e", 0.5, 0, 0], ["Pa", "3a", 0, 0, 0], ["Se", "6c", 0, 0, 0.2604], ["Se", "18h", 0.1633, 0.8367, 0.0711]], "relaxed_in": "r²SCAN+rVV10", "starting_structure": "a calculated one from the Alexandria database"}, "ground_state": {"method": "r²SCAN+rVV10", "program": "dft", "energy_above_hull_meV_per_atom": 21}, "notes_on_the_results": {"notes": ["By their coarse meshes of k-points, the list's energies can be several meV off.", "Spins are opposed in 2/3 of the Pa–Pa pairs at 8.43 Å and in 2/3 at 9.03 Å. The spins form alternating (012) layers, 6.1 Å apart. With its spins parallel, the net moment is 0.99 μB per formula unit, which counts the spin outside the spheres too.", "This is the lowest state found from seven collinear starts. The list's distances and energies, per Pa, are from rougher runs with fewer k-points, on the structure relaxed from parallel spins. With the full k-points, and relaxed only where that promised a gain, this state lies 2.2 meV per Pa below parallel spins. Relaxing this order promised next to no gain, so its structure is the one to which the parallel start relaxed. The list leaves out the state without moments, which lies at +372."]}}